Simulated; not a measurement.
{"formula": "La2Zn6Ge3", "space_group": "P-62m", "property": "vacancy", "of": {"defect": "La vacancy", "charge": 0}, "method": {"name": "r²SCAN supercell, relaxed in a fixed cell", "program": "dft", "known_error": "In 25 pure metals the vacancy's energy was 0.3 eV from the measured one on average and up to 1.1 eV off; no alloy or metallic compound was checked, and of magnetic compounds only two oxides, whose O vacancies were 0.3 and 0.9 eV too high."}, "notes": ["It is in a supercell of 66 atoms that repeats every 11.3 Å.", "Its cell was run without spin, so no moment was looked for. The defect shifts the Fermi level of so small a cell, so the energy can lie 0.5 eV above a lone defect's.", "In the compound the chemical potential of La is at most its element's, and wherever it is lower, the vacancy costs less by as much."], "structure": {"cell": {"a": 7.673, "c": 4.136}, "sites": [["La", "2c", "1/3", "2/3", 0], ["Zn", "3f", 0.1873, 0, 0], ["Zn", "3g", 0.7111, 0, 0.5], ["Ge", "3g", 0.377, 0, 0.5]], "relaxed_in": "r²SCAN", "starting_structure": "a measured one from the Crystallography Open Database"}, "values": {"formation_energy_with_its_atom_put_in_its_element_eV": 3.62, "the_same_with_no_atom_moved_eV": 3.82, "element_as": "double hcp La (space group P6_3/mmc)", "change_of_net_moment_muB": null}, "ground_state": {"method": "r²SCAN", "program": "dft", "energy_above_hull_meV_per_atom": 0, "magnetic_order": "none"}, "notes_on_the_results": {"notes": ["Relaxing moves the nearest atoms: 6 Ge by under 0.01 Å; 9 Zn by 0.10 Å inwards on average.", "A learned potential (PET-OMat) gave DFT its first guess, and found no other low minimum by pushing the atoms around this vacancy."]}, "run_times": {"this_property": ["The learned potential PET-OMat, relaxations of a supercell with a vacancy (65 atoms, 1 defect position): 35 s on 16 vCPUs (AMD EPYC).", "r²SCAN relaxation in a fixed cell, 2 runs (3×3×3 k-mesh, 4 steps): 56 s (65 atoms) and 2.5 min (66 atoms) on 16 vCPUs (AMD EPYC).", "r²SCAN single point, 2 runs (11 atoms): 16 s (162 k-points) and 47 s (750 k-points) on 4 vCPUs (AMD EPYC).", "r²SCAN single point, 2 runs (65 atoms): 38 s (3×3×3 k-mesh) and 1.9 min (5×5×5 k-mesh) on 16 vCPUs (AMD EPYC).", "Together these used 1.8 vCPU-hours.", "Its runs, timed or not, include those on the perfect crystal, but not any shared ones behind its element's energy."]}}